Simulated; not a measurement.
{"formula": "ZrSiO4", "space_group": "I4_1/amd", "property": "the elastic constants, and the bulk, shear and Young's moduli", "method": {"name": "small strains, starting from the crystal as relaxed in PBE+D3", "program": "our DFT code", "run_in": "PBE+D3", "as_run": ["Our DFT code strained the relaxed crystal, in PBE+D3."], "in_general": "The cell is strained slightly along each independent direction, its atoms are relaxed, and the elastic constants are read from the stresses, in the ground state's own method and magnetic order. The moduli are Hill's means for a dense polycrystal at 0 K. They say how a perfect crystal gives at first, and nothing of when it yields or breaks. Our DFT code, VASP or ABINIT gives the forces and stresses, and our own scripts fit the constants to them. Outside our DFT code they also relax the atoms, and they correct VASP's stress for its cutoff."}, "notes": ["Our DFT code strained the relaxed crystal, in PBE+D3."], "structure": {"origin_choice": 2, "cell": {"a": 6.634, "c": 6.006}, "sites": [["Zr", "4a", 0, 0.75, 0.125], ["Si", "4b", 0, 0.25, 0.375], ["O", "16h", 0, 0.0655, 0.1951]], "relaxed_in": "PBE+D3", "starting_structure": "a measured one from the Crystallography Open Database"}, "values": {"bulk_modulus_in_GPa": 214, "shear_modulus_in_GPa": 100, "Young's_modulus_in_GPa": 260}, "notes_on_the_results": {"notes": ["Elastic constants in GPa (atoms relaxed under strains of about 1%, x along a and y in the plane of a and b): C₁₁ = 396, C₁₂ = 63.3, C₁₃ = 146, C₃₃ = 449, C₄₄ = 103, C₆₆ = 46.2.", "A polycrystal, by Hill's mean: bulk modulus 214 GPa, shear modulus 100 GPa, Young's modulus 260 GPa, Poisson's ratio 0.30."]}, "run_times": {"this_calculation": ["Our DFT code, PBE+D3 relaxation in a fixed cell for the elastic constants, 4 runs (12 atoms, 144 k-points): from 9 s (4 steps) to 49 s (7 steps) on 4 vCPUs, summing to 83 s."]}}